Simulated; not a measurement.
{"formula": "Zr2TiZnC", "space_group": "P4/mmm", "property": "Bader charges", "method": {"name": "r²SCAN, with Bader's analysis of the density", "program": "our DFT code", "known_error": "In our tests on over 100 crystals, our DFT code's and VASP's mean charges of an element differed by 0.01 e in the median, and by about 0.3 e at most, in perchlorates, where our DFT code's match a calculation with all the electrons."}, "notes": ["A Bader charge is not an oxidation state: in a salt it's usually smaller, and in an alloy it also counts how the atoms share the space.", "Our own script averages the atoms' charges, and gives any maximum of the density on a bond between two like atoms of a non-metal or metalloid to those atoms.", "Electrons between the atoms, as in an electride, count as an atom's unless the density has a maximum there."], "caution": "The crystal's structure or ground state is in some doubt; see the notes after the results.", "values": {"mean_charges_e": {"Zr": 1.39, "Ti": 1.18, "Zn": -1.54, "C": -2.43}, "mean_basin_volumes_Å3": {"Zr": 15.9, "Ti": 12.7, "Zn": 25.6, "C": 14.8}}, "structure": {"cell": {"a": 4.513, "c": 4.172}, "sites": [["Zr", "2e", 0, 0.5, 0.5], ["Ti", "1a", 0, 0, 0], ["Zn", "1c", 0.5, 0.5, 0], ["C", "1b", 0, 0, 0.5]], "relaxed_in": "r²SCAN", "starting_structure": "a calculated one from the Alexandria database"}, "ground_state": {"method": "r²SCAN", "program": "our DFT code", "energy_above_hull_meV_per_atom": 73, "magnetic_order": "antiferromagnetic"}, "notes_on_the_results": {"notes": ["The remaining notes are on the crystal's structure and ground state.", "Only some starts reach its moments, and DFT often gives such a metal moments that the real one lacks, so this one's may not be real."]}, "run_times": {"this_property": ["Our DFT code, r²SCAN single point with Bader charges (10 atoms, 8×8×8 k-mesh, spin-polarised): 63 s on 4 vCPUs (AMD EPYC)."]}}